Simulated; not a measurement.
{"material": "amorphous Si₄₃N₃₁H₂₆ at 2.495 g/cm³", "nominal_atomic_percent": {"H": 26.0, "N": 31.0, "Si": 43.0}, "how_its_cells_were_made": "Learned potentials (NEPs) cooled 6 melts of about 123 atoms (starting temperature 3400 to 3800 K) at 7.4 to 120 K/ps, at the stated density. Of several coolings of each, the amorphous one of lowest energy was annealed by the learned potential PET-MAD. The amorphous ones were 5 from NEP89 and 1 from the NEP fitted to PBEsol. VASP, in r²SCAN+rVV10 without spin, then relaxed each glass's atoms at 0 K. Springs hindered gas molecules from forming while it was hot. The density is an input. So fast a quench leaves far more dangling bonds than a real film has, and the composition may really crystallise or unmix.", "cell": "Number 2 of 6. One cell's values scatter about the glass's.", "atoms_in_the_cell": {"H": 32, "N": 38, "Si": 53}, "structure": {"method": "A learned potential's quench, last relaxed in r²SCAN+rVV10 by our DFT code.", "cubic_cell_side_angstrom": 11.097, "positions_angstrom": {"H": [[7.04, 5.98, 10.56], [7.66, 2.52, 0.89], [3.33, 0.41, 0.39], [6.56, 10.32, 6.79], [2.48, 7.19, 4.33], [0.4, 7.67, 3.4], [5.42, 10.55, 9.26], [5.39, 1.14, 0.83], [6.39, 4.1, 6.0], [10.18, 8.39, 5.41], [5.45, 2.77, 4.66], [1.11, 1.87, 5.01], [8.14, 9.22, 4.52], [8.15, 1.86, 4.22], [2.96, 0.92, 3.67], [4.84, 6.58, 9.44], [7.64, 1.53, 6.28], [7.39, 4.82, 1.42], [0.18, 3.69, 4.17], [8.97, 10.41, 5.77], [6.34, 2.09, 2.55], [10.86, 8.54, 1.72], [10.33, 4.25, 8.81], [8.9, 1.37, 1.95], [3.08, 1.15, 5.42], [7.41, 11.01, 0.39], [8.16, 8.26, 6.65], [1.22, 10.33, 3.0], [2.62, 10.2, 5.72], [5.37, 6.1, 0.77], [7.58, 10.24, 8.11], [9.58, 3.92, 1.88]], "N": [[2.58, 3.93, 9.17], [2.68, 6.06, 10.97], [8.32, 5.04, 7.39], [8.02, 3.95, 9.87], [6.71, 1.76, 9.16], [9.38, 9.27, 10.65], [4.15, 8.34, 6.17], [4.82, 0.95, 7.17], [9.41, 1.62, 10.25], [6.87, 8.44, 10.82], [8.36, 10.69, 8.56], [9.36, 6.49, 9.81], [10.25, 8.47, 8.08], [2.03, 1.4, 7.85], [3.36, 6.0, 7.54], [3.31, 2.79, 1.25], [2.79, 3.54, 3.88], [1.26, 1.85, 10.58], [4.03, 1.74, 9.75], [8.17, 9.11, 2.05], [6.11, 6.59, 6.88], [9.86, 3.83, 0.88], [5.55, 4.35, 8.4], [1.01, 1.8, 2.4], [1.42, 7.88, 6.5], [5.18, 4.41, 2.65], [1.46, 5.17, 5.83], [5.57, 3.58, 11.05], [2.33, 9.73, 8.23], [3.54, 3.43, 6.62], [11.03, 10.94, 0.86], [10.29, 0.36, 3.86], [0.58, 5.76, 1.75], [0.86, 6.18, 8.64], [11.05, 10.96, 9.14], [0.71, 8.37, 10.35], [4.23, 5.63, 5.04], [0.3, 10.47, 6.48]], "Si": [[3.42, 10.04, 0.47], [7.52, 6.33, 3.98], [10.83, 7.34, 9.27], [5.24, 0.87, 8.85], [6.61, 4.99, 7.15], [4.57, 2.21, 0.25], [10.15, 0.2, 5.6], [10.94, 0.87, 10.52], [8.39, 4.23, 3.85], [3.82, 4.39, 8.04], [1.59, 5.17, 9.91], [1.61, 2.6, 1.01], [6.41, 3.44, 9.56], [3.81, 7.21, 10.29], [0.33, 4.46, 0.66], [10.68, 6.43, 3.02], [8.71, 0.84, 3.31], [0.28, 0.27, 2.51], [7.1, 7.62, 5.85], [2.98, 4.45, 5.33], [3.35, 1.73, 6.72], [8.73, 2.96, 11.09], [10.88, 9.25, 0.44], [5.26, 8.5, 0.5], [9.73, 9.81, 9.02], [7.92, 9.63, 0.41], [9.05, 4.98, 8.96], [7.53, 10.0, 3.41], [9.12, 2.0, 6.74], [1.16, 10.99, 7.92], [2.4, 2.21, 9.34], [2.3, 6.03, 1.58], [9.15, 4.2, 6.05], [2.7, 9.07, 6.65], [3.11, 9.9, 2.79], [11.02, 8.75, 6.56], [8.38, 1.29, 8.84], [3.43, 4.1, 2.38], [5.33, 10.94, 3.83], [11.06, 4.94, 4.93], [4.47, 6.69, 6.42], [1.98, 2.02, 3.82], [6.0, 0.38, 6.0], [1.68, 6.3, 7.12], [2.31, 8.93, 9.8], [6.31, 3.2, 3.54], [4.88, 8.01, 2.78], [5.26, 5.95, 3.68], [5.36, 8.91, 4.99], [8.56, 7.36, 2.16], [5.97, 4.8, 1.06], [8.03, 7.02, 10.89], [2.47, 7.79, 2.99]]}}, "density": {"method": "It's an input.", "g_per_cm3": 2.5}, "pressure": {"method": "The static pressure at that density, in r²SCAN+rVV10 by our DFT code.", "known_error": "It was within 1.5 GPa of VASP's in 19 films. It depends on the quench, and isn't a prediction of a deposited film's stress.", "gpa": 3.3}, "thermal_conductivity": {"method": "Calculated by the harmonic theory of Allen and Feldman, in r²SCAN+rVV10 without spin, by our plane-wave PAW DFT code. That relaxed the cell's atoms again at its volume, to 0.003 eV/Å, and found its force constants by perturbation theory, at 500 eV and the k-point (¼, ¼, ¼). They were interpolated to 4×4×4 wavevectors, with the long-ranged forces of the Born charges. A mode's diffusivity sums its couplings to the others by the heat flux, and we gave that sum's delta function a Gaussian's standard deviation of 1.6 meV, which is four spacings of the lower half of the modes. The modes have Bose–Einstein statistics, and the structure is frozen at every temperature. Anharmonicity, the long free paths of sound waves, any electrons' heat and a film's interfaces are left out.", "known_error": "It failed its check, and can read far too low. For 17 films of silicon nitride, silicon and carbon at room temperature, it gave a median 0.7 of the measured value, and 0.4 to 1.0 for eight in ten. It told them apart no better than one constant does. Hydrogenated silicon came out at a third of the measured value, and a bulk diamond-like carbon at under a tenth. Three carbon films read 0.8 to 1.5 at room temperature, and 0.4 to 0.9 at 100 K.", "cautions": ["Some of these results are doubtful; see the notes after them."], "at_300_k_w_per_m_k": 0.877, "along_x_y_and_z_at_300_k_w_per_m_k": [0.922, 0.803, 0.906], "by_temperature_w_per_m_k": {"100 K": 0.4, "150 K": 0.582, "200 K": 0.712, "250 K": 0.806, "300 K": 0.877, "400 K": 0.973, "500 K": 1.03, "600 K": 1.07}, "notes_on_the_results": {"cautions": ["In this cell, halving or doubling the Gaussian changes the value at 100 K by 13%."]}}, "dielectric_response": {"method": "Perturbation theory in r²SCAN+rVV10 by our DFT code, on a shifted 2×2×2 mesh, with the ions' part from the harmonic modes at Γ. One soft mode can dominate that part in a cell.", "known_error": "These weren't checked against measurements, and defect levels in a quenched cell's gap can inflate them. In 16 cells the electronic constant was a median 7% above that of a method in VASP, and the static one 11%.", "electronic_dielectric_constant": 6.38, "static_dielectric_constant": 11.2, "mean_born_charges_e": {"H": -0.46, "N": -2.78, "Si": 2.27}}, "run_times": ["r²SCAN+rVV10 relaxation, perturbation theory with a field and Allen–Feldman sums in our DFT code (123 atoms): 848 s on 16 vCPUs (AMD EPYC)."]}